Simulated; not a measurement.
{"formula": "TiAl3", "space_group": "Pm-3m", "property": "dilute substitutional solute", "of": {"solute": "Mn"}, "method": {"name": "r²SCAN supercell, relaxed in a fixed cell and corrected for its strain", "program": "dft", "known_error": "In pure non-magnetic metals, plain r²SCAN missed 22 measured heats of solution by 0.13 eV on average and up to 0.5, 32 changes of volume by 0.6 Å³ and up to 3.8, with transition metals' the worst, and 18 bindings with a vacancy by 0.07 eV and up to 0.2, and all three heats at saturation were 0.3 to 0.7 eV too high; no compound was checked."}, "notes": ["One atom of Mn took the place of one of Al or Ti in a supercell of 48 atoms that repeats every 9.7 Å, and the atoms were relaxed in the fixed cell. Each of two unlike sites was calculated."], "caution": "The crystal's structure or ground state is in some doubt; see the notes after the results.", "values": {"replaces": "Al", "heat_of_solution_from_its_element_eV": -0.79, "chemical_potential_of_the_replaced_atom_for_that_heat_from_its_element_eV": -0.22, "heat_of_solution_at_saturation_eV": -0.26, "change_of_volume_Å3_per_solute_atom": -2.7, "solute_moment_μB": 3.0}, "structure": {"cell": {"a": 3.956}, "sites": [["Ti", "1a", 0, 0, 0], ["Al", "3c", 0, 0.5, 0.5]], "relaxed_in": "r²SCAN", "starting_structure": "a calculated one from the Materials Cloud three-dimensional crystals database, as copied in the data set Massive Atomic Diversity"}, "ground_state": {"method": "r²SCAN", "program": "dft", "energy_above_hull_meV_per_atom": 33, "magnetic_order": "none"}, "notes_on_the_results": {"notes": ["Its heat of solution on Al is −0.79 eV, counted from antiferromagnetic δ-Mn (space group Im-3m, lower in r²SCAN than its usual form), so dissolving it gives off heat. That is for the growth of the host that favours the solute most, with a chemical potential, counted from the element at 0 K, of −0.22 eV for Al, in equilibrium with solid Ti₃Al₇ from Alexandria. The heat would be −0.69 eV on Ti, in the growth that favours each. So those differences needn't be site preferences. The Mn prefers the site of Al to that of Ti by 0.76 eV where the host is grown poorest in Al, and the site of Ti to that of Al by 0.12 eV where it is poorest in Ti. At saturation the heat on Al is −0.26 eV, with chemical potentials, counted from the elements at 0 K, of −0.53 eV for Mn and −0.22 eV for Al, in equilibrium with solid TiMn₂Al₅ from OQMD and solid TiAl₂ from the Materials Project. That heat depends on how stable solid TiMn₂Al₅ really is, for which only a predicted structure was used. With little or no cost even then, it may dissolve far beyond the dilute limit, or form a compound that isn't listed.", "With the Mn on Al, relaxing moves the nearest atoms: 4 Ti by 0.07 Å outwards; 8 Al by 0.09 Å inwards. The Mn stays on the site, and as nearest neighbours has 8 Al at 2.71 Å and 4 Ti at 2.86 Å. By the cell's stress and the host's bulk modulus, each atom of Mn would shrink the crystal by 2.7 Å³, or 18% of a mean atom's volume. The Mn has a moment of 3.03 μB. A real solute's may fluctuate or be screened, which this calculation can't show, and its size and heat depend on it. The cell has a net moment of 1.92 μB, along the solute's. The host's largest moments, up to 0.13 μB, are on 1 Ti at 4.8 Å from the solute's site.", "On Ti the Mn would change the volume by −1.7 Å³, has a moment of 3.42 μB, and has 12 Al at 2.77 Å.", "No site between the atoms was calculated. Each cell was relaxed again after the Mn had been pushed 0.3 Å off its place, so that no symmetry could hold it. That gained no more than 0.02 eV. A lower form may still have been missed. Zero-point motion and the entropy of vibrations are left out.", "The remaining notes are on the crystal's structure and ground state.", "The crystal lies 33 meV per atom above another structure of this formula, in space group I4/mmm."]}, "run_times": {"this_property": ["Choice of a supercell: 3 s on 16 vCPUs (Intel Xeon).", "r²SCAN single point, 3 runs (4 atoms, 2,592 k-points): 10 to 18 s each on 4 vCPUs, summing to 45 s.", "r²SCAN single point, 4 runs (48 atoms, spin-polarised): from 27 s (3×3×3 k-mesh) to 3.1 min (6×6×6 k-mesh) on 16 vCPUs (AMD EPYC), summing to 5.9 min.", "r²SCAN relaxation in a fixed cell, 8 runs (48 atoms, 3×3×3 k-mesh): from 20 s (4 steps) to 89 s (spin-polarised, 5 steps) on 16 vCPUs (AMD EPYC), summing to 5.8 min.", "Together these used 3.2 vCPU-hours.", "Its runs, timed or not, include those on the perfect crystal, but not any shared ones behind its elements' energies and its competing phases."]}}